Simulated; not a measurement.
{"formula": "TeSO4", "space_group": "Cc", "property": "Bader charges", "method": {"name": "r²SCAN, with Bader's analysis of the density", "program": "our DFT code", "known_error": "In our tests on over 100 crystals, our DFT code's and VASP's mean charges of an element differed by 0.01 e in the median, and by about 0.3 e at most, in perchlorates, where our DFT code's match a calculation with all the electrons."}, "notes": ["Sites are numbered by element in the order of the structure's list, and are given only where an element's atoms differ by 0.05 e or more.", "A Bader charge is not an oxidation state: in a salt it's usually smaller, and in an alloy it also counts how the atoms share the space.", "Our own script averages the atoms' charges, and gives any maximum of the density on a bond between two like atoms of a non-metal or metalloid to those atoms.", "The values leave out spin–orbit coupling.", "The remaining notes are on the crystal's structure and ground state.", "The gap in r²SCAN is typically 20 to 30% too narrow, by our tests.", "With spin–orbit coupling a gap in r²SCAN is usually too narrow, so it needn't be nearer the real one than the gap without."], "structure": {"cell": {"a": 7.761, "b": 12.311, "c": 4.414, "beta": 120.8}, "sites": [["Te", "4a", 0, 0.1126, 0], ["S", "4a", 0.0228, 0.3736, 0.2621], ["O", "4a", -0.0015, 0.2534, 0.3208], ["O", "4a", 0.2083, 0.368, 0.1815], ["O", "4a", 0.3569, 0.0963, 0.401], ["O", "4a", 0.4788, 0.451, 0.8715]], "relaxed_in": "r²SCAN", "starting_structure": "a calculated one from the Alexandria database"}, "values": {"mean_charges_e": {"Te": 2.52, "S": 2.59, "O": -1.28}, "charges_of_unlike_sites_e": {"O1": -1.32, "O2": -1.22, "O3": -1.36, "O4": -1.2}, "mean_basin_volumes_Å3": {"Te": 16.8, "S": 12.6, "O": 15.3}}, "ground_state": {"method": "r²SCAN", "program": "our DFT code", "energy_above_hull_meV_per_atom": 90, "magnetic_order": "none"}, "run_times": {"this_property": ["Our DFT code, r²SCAN single point with Bader charges (12 atoms, 192 k-points): 29 s on 4 vCPUs (AMD EPYC)."]}}